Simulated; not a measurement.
{"formula": "TiNb3", "space_group": "Fm-3m", "property": "magnetic ordering temperature, exchange couplings and magnons", "method": {"name": "r²SCAN linear response, with a classical Monte Carlo", "program": "The DFT code and UppASD 6.0.2"}, "notes": ["The spins are turned slightly, with all the electrons free to relax, and the energy is mapped on E = −Σ J e·e over pairs of unit vectors, so a positive J favours parallel spins.", "The Curie–Weiss temperature is much rougher than an ordering temperature, and can have the wrong sign where couplings compete.", "A coupling's neighbours are the number of such pairs that an atom of its first site has, on average.", "An element's sites are numbered as they come in the structure.", "The remaining notes are on the crystal's structure and ground state.", "r²SCAN can give a metal moments that are too large, or that the real one lacks, and can choose the wrong order."], "caution": "Some of these results are doubtful; see the notes after them.", "values": {"curie_temperature_K": 159, "mean_field_temperature_K": 193, "curie_weiss_temperature_K": 187, "model_keeps_the_order": true, "magnon_bandwidth_meV": 313, "mean_spins_with_what_they_induce_μB": {"Ti": 0.83, "Nb2": 0.33}, "chief_couplings": [{"pair": "Ti–Nb2", "distance_Å": 2.85, "neighbours": 8, "J_meV": 4.57}, {"pair": "Ti–Nb2", "distance_Å": 5.46, "neighbours": 24, "J_meV": 1.05}, {"pair": "Nb2–Nb2", "distance_Å": 3.29, "neighbours": 6, "J_meV": -1.6}, {"pair": "Ti–Ti", "distance_Å": 4.66, "neighbours": 12, "J_meV": 1.65}, {"pair": "Ti–Ti", "distance_Å": 6.58, "neighbours": 6, "J_meV": -4.31}, {"pair": "Ti–Ti", "distance_Å": 8.06, "neighbours": 24, "J_meV": 0.76}]}, "structure": {"cell": {"a": 6.584}, "sites": [["Ti", "4a", 0, 0, 0], ["Nb", "4b", 0.5, 0.5, 0.5], ["Nb", "8c", 0.25, 0.25, 0.25]], "relaxed_in": "r²SCAN", "starting_structure": "a calculated one from the Open Quantum Materials Database"}, "ground_state": {"method": "r²SCAN", "program": "dft", "energy_above_hull_meV_per_atom": 43, "magnetic_order": "ferromagnetic"}, "notes_on_the_results": {"notes": ["In this calculation it is a metal.", "All of one atom's couplings add up to: Ti +77.2, Nb2 +23.6 meV. The model fades them out between 12 and 24 Å, and each sum is of the faded ones, though the chief couplings are given whole.", "In the model this order is stable against every small turn, so no spiral, canting or other order lies lower.", "Moments this small change their size as they turn, which the model leaves out, so the temperatures may be wrong by a factor of two or more. Couplings that oppose this order cancel 44% of those that favour it. The Monte Carlo's figure is sensitive to errors in that share.", "The magnons are from linear spin-wave theory without anisotropy, and the stiffness D of ħω = Dq² is 586 meV Å². That is an exchange stiffness A of 4.9 pJ/m. But the long waves depend too much on distant couplings for that to be given as a value. The higher magnons would be broadened by the electrons' spin flips. The model holds these small moments at a fixed size, so its magnons may be far off.", "The response is on a k-mesh of 1,331 points, with a smearing of 0.1 eV.", "A metal's distant couplings converge slowly. In our test on 142 metals of up to 16 atoms, by the force theorem, a k-mesh 1.5 times as fine, with the couplings faded out by 36 Å, changed the mean-field temperature by a median 1%. It changed those stiffnesses and magnon speeds that we would give as values by a median 3%, and one in ten by over 14%, and it reversed the order's stability against small turns in 9 of the metals."]}, "run_times": {"this_property": ["r²SCAN single point (4 atoms, 6×6×6 k-mesh, spin-polarised, light settings): 5 s on 4 vCPUs (Intel Xeon).", "r²SCAN single point with exchange couplings (4 atoms, 11×11×11 k-mesh, spin-polarised): 4.8 min on 4 vCPUs (Intel Xeon).", "UppASD, classical Heisenberg Monte Carlo temperature scan with the model's ground state and spin waves (3 spins and 3,681 couplings per cell, supercells of some thousands of spins): 8.4 min on 4 vCPUs (AMD EPYC).", "Together these used 53 vCPU-minutes."]}}